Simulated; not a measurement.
{"material": "amorphous Al₂SiO₅", "defect": "C in place of O", "method": "These results are calculated by density functional theory, in the hybrid HSE06 unless a key names another functional. The film is modelled by 6 periodic cells, with no surface, which were chosen from 8 for a low energy, a wide gap and few dangling bonds. First the learned potential PET-MAD-S 1.6 quenched them from the melt at about 70 K/ps, with springs to keep hot anions from pairing. r²SCAN then aged each by keeping whichever of over 100 local disturbances lowered it, and r²SCAN+rVV10 relaxed it to zero stress. Plain r²SCAN then relaxed its atoms once more. Each site is a random O atom of a cell. The film only relaxes about the defect, and isn't melted or annealed with it, so an impurity that was there during growth may be bonded otherwise. Our plane-wave PAW DFT code relaxed each charge at fixed volume and spin, first in r²SCAN (500 eV) from distorted starts and from the neighbouring charges' structures, and then in HSE06 (450 eV) from the best of those, at the k-point (¼, ¼, ¼), with Γ too for the band edges. Spin–orbit coupling and zero-point motion are left out. Charged cells have Kumagai and Oba's correction, and vertical levels that of Gake et al., both in our own code, with the film's dielectric constants from perturbation theory in r²SCAN, at Γ in one to three of its cells.", "known_error": "In our tests, mostly on vacancies, H and main-group guests in oxides and nitrides, a site's thermodynamic level in HSE06 moved by 0.05 eV in VASP at the same structures (root mean square), by 0.2 in a cell four times as large, and by 0.2 with 60% more starts, which moved a mean of six sites by 0.1. Most hardly moved, and a few by 1 eV or more. Those starts moved HSE06's vertical levels by 0.4 eV, and formation energies in both HSE06 and r²SCAN by 0.2, apart from two sites in Si₃N₄. Where we compared them, HSE06's gaps of such cells lay from about 1.5 eV under measured ones (SiO₂ and AlN) to about 1 over (Nb₂O₅), so whether a level near an edge is in a real film's gap isn't settled.", "check_against_measurements": "In HSE06, eleven vertical levels in amorphous oxides were 0.9 eV from measured absorption, photoemission and detrapping energies (root mean square), which misses our bar of 0.6, though an absorption also has the attraction that these leave out. The error in a change was 1.2 eV, against 2.1 for predicting none. HSE06's thermodynamic levels in two silicate glasses failed against redox potentials in melts: under 80% of pairs were in order, and changes were worse than predicting none. A melt compensates each charge and these cells don't, and the errors follow the defect's charge, by about 1 eV for each unit.", "warnings": ["Some of these results are doubtful; see the notes after them."], "definitions": "A level is the Fermi level at which two relaxed charges are equal in energy, whatever barrier lies between them. A vertical level keeps the atoms of its first charge, and has no attraction between electron and hole. Each method's edges are its own highest filled and lowest empty levels of the same cell with nothing added. They can be tail states, and they and the film's own traps can lie on the miscoordinated atoms that a fast quench leaves. U is the level at which a charge gains an electron less that at which it loses one. It is given only at sites where every carrier is on or beside the defect, so its mean needn't be the difference of the mean levels. A carrier counts as spread if under about half of it lies in a sphere of 15 atoms' volume. So small a cell can't hold a shallow, hydrogen-like state. A state with no unpaired electron is spin-restricted. Each method has its own state of each charge, which is the lowest that it found, except that one with a spread carrier has to be 0.7 eV lower to count, and one with a carrier trapped elsewhere 0.5 eV. Charges that weren't tried can be lower, as the film itself can trap further carriers. A bond is any contact within 0.45 Å of the covalent radii's sum that no third atom bridges at over 80°. Formation energies have the Fermi level at the method's own valence edge, and exchange atoms with graphite and O₂ molecules. They leave out what the glass itself gained, where undoing the defect shows a gain. An atom's spin or share is that in its Voronoi cell.", "charges_tried": ["+2", "+1", "0", "−1", "−2"], "site": "6 of 6", "place_angstrom": [9.01, 0.02, 8.82], "bonds_of_the_O_that_was_there_in_r2scan": "Si at 1.59, Al at 1.71 Å", "the_host_cells_atoms_by_number_of_bonds_in_r2scan": {"Al": {"4": 16, "5": 12}, "O": {"2": 30, "3": 40}, "Si": {"4": 14}}, "structure_before_relaxing_made_from_the_r2scan_host": {"lattice_angstrom": [[10.756, -0.027, -0.294], [-0.025, 11.6, -0.233], [-0.302, -0.238, 11.063]], "positions_angstrom": {"Al1": [3.7, 5.44, 9.63], "Al2": [6.23, 11.25, 5.33], "Al3": [1.6, 9.46, 2.93], "Al4": [10.2, 5.68, 7.86], "Al5": [1.47, 8.46, 7.43], "Al6": [0.37, 2.88, 9.09], "Al7": [8.28, 5.24, 5.98], "Al8": [6.31, 8.05, 1.37], "Al9": [2.16, 4.86, 0.36], "Al10": [10.16, 1.67, 4.22], "Al11": [3.55, 9.55, 9.63], "Al12": [0.6, 6.33, 2.18], "Al13": [4.52, 2.44, 5.74], "Al14": [3.62, 1.54, 2.77], "Al15": [4.08, 5.71, 5.46], "Al16": [8.96, 6.62, -0.29], "Al17": [0.92, 7.25, 9.82], "Al18": [1.61, 6.89, 4.69], "Al19": [8.89, 1.44, 1.36], "Al20": [6.4, 11.24, 2.11], "Al21": [2.3, 0.08, 4.79], "Al22": [10.54, 3.34, 0.12], "Al23": [7.59, 9.15, 4.2], "Al24": [10.59, 11.25, 8.12], "Al25": [3.98, 10.25, 1.8], "Al26": [8.38, 6.52, 2.61], "Al27": [1.57, 1.5, 6.78], "Al28": [7.94, 3.71, 8.82], "O29": [10.15, 5.16, 5.93], "O30": [2.06, 5.95, 10.19], "O31": [6.15, 1.55, 5.4], "O32": [7.86, 4.78, 10.47], "O33": [4.34, 1.95, 10.14], "O34": [0.55, 1.34, 8.21], "O35": [8.7, 1.38, 5.02], "O36": [0.85, 1.13, 5.23], "O37": [7.33, 5.46, 1.78], "O38": [0.73, 4.38, 8.18], "O39": [0.91, 10.24, 4.43], "O40": [10.05, 0.82, 2.66], "O41": [5.68, 9.67, 1.6], "O42": [4.01, 2.84, 1.74], "O43": [4.5, 1.97, 7.45], "O44": [2.85, 10.75, 3.15], "O45": [10.93, 9.98, 6.81], "O46": [7.53, 3.79, 5.47], "O47": [6.48, 8.93, 5.52], "O48": [2.91, 9.05, 6.61], "O49": [7.57, 0.45, 1.4], "O50": [0.72, 5.58, 3.87], "O51": [8.55, 4.98, 7.77], "O52": [9.98, 6.33, 9.64], "O53": [4.97, 8.73, 10.13], "O54": [4.62, 10.82, 5.7], "O55": [7.49, 8.03, 2.77], "O56": [8.89, 5.62, 3.96], "O57": [4.78, 0.3, 2.25], "O58": [3.07, 10.34, 0.15], "O59": [0.81, 10.67, 1.45], "O60": [1.17, 3.09, 10.63], "O61": [0.91, 8.56, 0.13], "O62": [3.37, 6.75, 4.04], "O63": [2.13, 3.08, 6.52], "O64": [3.39, 4.72, 8.12], "O65": [10.51, 1.47, 0.44], "O66": [7.72, 6.84, 6.01], "O67": [2.46, 0.01, 6.62], "O68": [9.64, 6.78, 1.37], "O69": [3.65, 4.31, 11.01], "O70": [7.4, 7.72, -0.21], "O71": [4.5, 4.09, 5.25], "O72": [9.25, 9.3, 4.67], "O73": [5.19, 6.23, 9.57], "O74": [7.98, 2.1, 7.43], "O75": [9.51, 3.05, 9.51], "O76": [3.52, 1.48, 4.55], "O77": [1.89, 1.41, 2.39], "O78": [8.84, 3.21, 1.08], "O79": [2.42, 6.11, 1.73], "O80": [3.88, 10.71, 8.41], "O81": [5.09, 6.79, 6.32], "O82": [6.61, 7.99, 8.13], "O83": [2.16, 8.56, 9.12], "O84": [0.73, 8.02, 5.75], "O85": [0.52, 7.11, 8.06], "O86": [2.28, 5.75, 6.07], "O87": [10.27, 3.33, 3.86], "O88": [6.41, 0.77, 9.01], "O89": [6.9, 10.75, 3.74], "O90": [5.02, 6.96, 1.79], "O91": [0.49, 4.81, 1.18], "O92": [7.39, 11.21, 6.59], "O93": [6.25, 3.36, 8.94], "O94": [0.96, 7.85, 3.17], "O95": [6.31, 3.35, 0.64], "O96": [0.62, 10.74, 9.84], "O97": [3.12, 8.65, 2.15], "Si98": [3.58, 10.49, 6.85], "Si99": [-0.05, 9.46, 5.51], "Si100": [6.43, 7.64, 6.51], "Si101": [3.56, 7.09, 2.4], "Si102": [1.43, 10.06, -0.04], "Si103": [7.59, 4.28, 0.76], "Si104": [5.33, 2.02, 8.82], "Si105": [2.13, 4.52, 7.2], "Si106": [0.58, 0.71, 1.92], "Si107": [10.25, 4.82, 4.34], "Si108": [7.6, 2.24, 5.79], "Si109": [7.7, 0.53, 8.07], "Si110": [5.96, 7.61, 9.55], "Si111": [4.73, 3.16, 0.37], "C112": [9.01, 0.02, 8.82]}}, "gap_in_hse06_ev": 5.57, "gap_in_r2scan_ev": 4.43, "levels": [{"charges": "+2/+1", "above_valence_edge_in_hse06_ev": 2.42, "below_conduction_edge_in_hse06_ev": 3.15, "above_valence_edge_in_r2scan_ev": 1.36}, {"charges": "+1/0", "above_valence_edge_in_hse06_ev": 2.89, "below_conduction_edge_in_hse06_ev": 2.68, "above_valence_edge_in_r2scan_ev": 1.95}, {"charges": "0/−1", "above_valence_edge_in_hse06_ev": 2.42, "below_conduction_edge_in_hse06_ev": 3.14, "above_valence_edge_in_r2scan_ev": 1.53}, {"charges": "−1/−2", "above_valence_edge_in_hse06_ev": 4.22, "below_conduction_edge_in_hse06_ev": 1.35, "above_valence_edge_in_r2scan_ev": 3.42}, {"charges": "+1/−1", "above_valence_edge_in_hse06_ev": 2.66, "below_conduction_edge_in_hse06_ev": 2.91, "above_valence_edge_in_r2scan_ev": 1.74}], "vertical_levels": [{"from_charge": "+2", "to_charge": "+1", "above_valence_edge_in_hse06_ev": 4.42, "below_conduction_edge_in_hse06_ev": 1.14}, {"from_charge": "+1", "to_charge": "+2", "above_valence_edge_in_hse06_ev": -0.08, "below_conduction_edge_in_hse06_ev": 5.65, "notes_on_hse06": ["Here it lies within the valence band."]}, {"from_charge": "+1", "to_charge": "0", "above_valence_edge_in_hse06_ev": 5.01, "below_conduction_edge_in_hse06_ev": 0.55}, {"from_charge": "0", "to_charge": "+1", "above_valence_edge_in_hse06_ev": -0.21, "below_conduction_edge_in_hse06_ev": 5.78, "notes_on_hse06": ["Here it lies within the valence band."]}, {"from_charge": "0", "to_charge": "−1", "above_valence_edge_in_hse06_ev": 5.42, "below_conduction_edge_in_hse06_ev": 0.14}, {"from_charge": "−1", "to_charge": "0", "above_valence_edge_in_hse06_ev": 0.49, "below_conduction_edge_in_hse06_ev": 5.08}, {"from_charge": "−1", "to_charge": "−2", "above_valence_edge_in_hse06_ev": 5.54, "below_conduction_edge_in_hse06_ev": 0.03}, {"from_charge": "−2", "to_charge": "−1", "above_valence_edge_in_hse06_ev": 2.69, "below_conduction_edge_in_hse06_ev": 2.88}], "u_by_charge_in_hse06_ev": {"+1": 0.47, "0": -0.46, "−1": 1.8}, "states_in_hse06": [{"charge": "+2", "unpaired_electrons": 0, "carriers": "on or beside the defect", "lowest_of_the_charges_tried_at_fermi_levels": "below 2.42 eV", "formation_energy_in_r2scan_ev": 5.2, "correction_included_in_hse06_ev": 0.82, "bonds_of_the_added_C": "O at 1.25, Si at 1.87, Al at 2.04 Å", "new_bonds_between_anions": ["O96–C112 at 1.25 Å"], "unpaired_electrons_tried_in_either_method": [0, 2], "starts": {"HSE06": 1, "r²SCAN": 15}, "largest_force_ev_per_angstrom": 0.023, "relaxed_positions_of_atoms_that_moved_over_0.15_angstrom": {"Al1": [3.6, 5.57, 9.68], "Al2": [6.28, 10.91, 5.57], "Al4": [10.12, 5.74, 7.74], "Al5": [1.33, 8.67, 7.43], "Al11": [3.87, 10.08, 9.6], "Al13": [4.67, 2.46, 5.7], "Al16": [8.8, 6.55, -0.27], "Al17": [0.64, 7.06, 9.95], "Al19": [8.93, 1.19, 1.07], "Al20": [6.41, 11.17, 2.25], "Al21": [2.29, 0.2, 4.6], "Al23": [7.63, 8.99, 4.24], "O29": [10.12, 5.36, 5.91], "O31": [6.2, 1.38, 5.52], "O33": [4.19, 2.18, 10.05], "O35": [8.78, 1.2, 5.1], "O37": [7.41, 5.35, 1.69], "O38": [0.7, 4.53, 8.15], "O39": [0.75, 10.33, 4.22], "O42": [3.87, 2.81, 1.65], "O43": [4.4, 2.07, 7.38], "O44": [2.99, 10.5, 3.34], "O46": [7.6, 3.62, 5.42], "O47": [6.59, 8.96, 5.66], "O48": [2.89, 9.34, 7.85], "O49": [7.55, 0.46, 1.64], "O52": [9.78, 6.33, 9.57], "O53": [5.34, 9.28, 9.81], "O54": [4.69, 10.6, 6.14], "O58": [3.22, 10.31, 0.06], "O59": [0.96, 10.71, 1.34], "O61": [1.07, 8.61, -0.05], "O65": [10.91, 1.6, 0.49], "O66": [7.46, 6.68, 5.81], "O69": [3.66, 4.46, 11.08], "O72": [9.3, 9.03, 4.7], "O73": [4.77, 6.77, 9.73], "O77": [2.0, 1.13, 2.77], "O78": [8.84, 3.02, 0.89], "O80": [3.78, 11.45, 8.6], "O81": [4.9, 6.96, 6.35], "O82": [6.72, 7.75, 8.14], "O83": [0.9, 10.56, 9.58], "O84": [1.07, 8.24, 5.72], "O85": [0.55, 7.32, 8.2], "O88": [6.22, 0.9, 9.04], "O89": [6.88, 10.59, 3.87], "O92": [7.47, 11.13, 6.83], "O93": [6.2, 3.45, 8.83], "O96": [-1.89, 11.62, 10.57], "O97": [3.08, 8.59, 2.01], "Si98": [3.54, 10.8, 7.16], "Si102": [1.57, 10.11, -0.1], "Si103": [7.6, 4.12, 0.7], "Si104": [5.2, 2.18, 8.77], "Si108": [7.66, 2.09, 5.8], "Si109": [7.54, 0.62, 8.2], "Si110": [5.94, 7.82, 9.55], "C112": [8.97, 0.07, 9.27]}}, {"charge": "+1", "unpaired_electrons": 1, "carriers": "on or beside the defect", "lowest_of_the_charges_tried_at_fermi_levels": "above 2.42 eV and below 2.66 eV", "formation_energy_in_r2scan_ev": 6.56, "correction_included_in_hse06_ev": 0.19, "bonds_of_the_added_C": "O at 1.43, Si at 1.84, Al at 1.98 Å", "new_bonds_between_anions": ["O75–C112 at 1.43 Å"], "atoms_with_most_spin": [{"atom": "C112", "spin": 0.76}, {"atom": "O75", "spin": 0.1, "from_the_added_atom_angstrom": 1.4, "bonds": "C at 1.43, Al at 1.84, Al at 1.98 Å"}], "unpaired_electrons_tried_in_either_method": [1, 3], "starts": {"HSE06": 1, "r²SCAN": 18}, "largest_force_ev_per_angstrom": 0.025, "relaxed_positions_of_atoms_that_moved_over_0.15_angstrom": {"Al1": [3.54, 5.56, 9.65], "Al2": [6.51, 11.05, 5.7], "Al5": [1.6, 8.29, 7.35], "Al6": [0.51, 2.75, 9.1], "Al7": [8.28, 5.39, 5.74], "Al13": [4.59, 2.54, 5.58], "Al19": [8.67, 1.37, 0.59], "Al21": [2.19, 0.18, 4.58], "Al22": [10.61, 3.22, 0.27], "Al23": [7.73, 9.11, 4.28], "Al24": [11.95, 11.17, 8.0], "Al27": [2.07, 1.7, 6.68], "Al28": [7.35, 4.09, 8.48], "O30": [1.9, 5.97, 10.24], "O31": [6.17, 1.64, 5.59], "O32": [7.72, 4.73, 10.2], "O33": [4.01, 2.12, 9.97], "O34": [1.12, 1.36, 8.21], "O35": [8.78, 1.58, 5.3], "O36": [0.94, 1.23, 5.36], "O37": [7.38, 5.48, 1.53], "O38": [0.57, 4.34, 8.23], "O40": [10.09, 0.49, 3.04], "O42": [3.88, 2.75, 1.6], "O43": [3.94, 2.08, 7.26], "O44": [3.01, 10.6, 3.26], "O45": [11.27, 9.96, 6.82], "O46": [7.42, 3.95, 5.36], "O47": [6.66, 9.15, 5.72], "O48": [3.1, 8.96, 6.64], "O51": [8.36, 5.2, 7.61], "O53": [5.06, 9.1, 9.78], "O54": [5.0, 10.91, 6.5], "O61": [0.79, 8.63, 0.02], "O63": [1.88, 3.38, 6.29], "O64": [3.18, 4.77, 8.18], "O65": [10.57, 1.47, 0.78], "O66": [7.73, 7.0, 5.73], "O67": [2.6, -0.05, 6.36], "O72": [9.33, 9.38, 4.85], "O73": [4.93, 6.52, 9.61], "O74": [7.8, 2.55, 7.5], "O75": [9.63, 2.4, 9.57], "O77": [1.88, 1.13, 2.74], "O78": [8.78, 3.2, 0.89], "O80": [3.02, 10.82, 8.43], "O82": [6.76, 7.85, 8.14], "O83": [2.17, 8.4, 9.08], "O86": [2.29, 5.95, 6.14], "O88": [6.01, 1.09, 8.75], "O89": [6.95, 10.73, 3.9], "O92": [7.7, 11.49, 6.94], "O93": [5.68, 3.68, 8.58], "O95": [6.21, 3.35, 0.44], "Si99": [0.09, 9.53, 5.55], "Si103": [7.54, 4.23, 0.56], "Si104": [4.89, 2.26, 8.6], "Si105": [1.95, 4.67, 7.19], "Si106": [0.46, 0.58, 2.24], "Si108": [7.57, 2.44, 5.8], "Si109": [7.56, 1.03, 8.26], "Si110": [5.91, 7.77, 9.52], "Si111": [4.59, 3.21, 0.26], "C112": [8.64, 1.37, 9.71]}}, {"charge": "0", "unpaired_electrons": 2, "carriers": "on or beside the defect", "formation_energy_in_r2scan_ev": 8.51, "bonds_of_the_added_C": "Si at 1.78, Al at 1.90 Å", "atoms_with_most_spin": [{"atom": "C112", "spin": 1.69}], "other_minima": [{"uncorrected_energy_over_this_in_hse06_ev": 0.07, "unpaired_electrons": 0}], "unpaired_electrons_tried_in_either_method": [0, 2], "starts": {"HSE06": 2, "r²SCAN": 22}, "largest_force_ev_per_angstrom": 0.017, "relaxed_positions_of_atoms_that_moved_over_0.15_angstrom": {"Al24": [10.76, 11.23, 8.11], "O33": [4.23, 2.06, 10.1], "O88": [6.23, 0.83, 9.02], "O96": [0.84, 10.8, 9.83], "Si109": [7.53, 0.55, 8.12]}}, {"charge": "−1", "unpaired_electrons": 1, "carriers": "on or beside the defect", "lowest_of_the_charges_tried_at_fermi_levels": "above 2.66 eV and below 4.22 eV", "formation_energy_in_r2scan_ev": 10.04, "correction_included_in_hse06_ev": 0.23, "bonds_of_the_added_C": "Si at 1.79, Al at 1.99, Al at 2.01 Å", "atoms_with_most_spin": [{"atom": "C112", "spin": 0.82}], "unpaired_electrons_tried_in_either_method": [1], "starts": {"HSE06": 1, "r²SCAN": 16}, "largest_force_ev_per_angstrom": 0.044, "relaxed_positions_of_atoms_that_moved_over_0.15_angstrom": {"Al19": [8.82, 1.06, 0.2], "Al21": [2.24, 0.21, 4.64], "Al24": [10.54, 11.3, 8.26], "O33": [4.2, 2.05, 10.02], "O37": [7.45, 5.22, 1.78], "O40": [10.09, 0.55, 2.8], "O42": [3.86, 2.76, 1.61], "O43": [4.39, 2.14, 7.36], "O44": [2.98, 10.67, 3.23], "O49": [7.71, 0.23, 1.19], "O53": [5.03, 8.88, 10.03], "O54": [4.77, 10.83, 5.89], "O65": [10.67, 1.44, 0.52], "O67": [2.51, 0.07, 6.48], "O73": [5.09, 6.34, 9.59], "O77": [1.89, 1.21, 2.64], "O78": [8.75, 2.93, 0.7], "O80": [3.68, 10.81, 8.42], "O88": [6.14, 0.77, 8.84], "O92": [7.54, 11.23, 6.65], "Si103": [7.58, 4.11, 0.65], "Si104": [5.21, 2.12, 8.73], "Si106": [0.53, 0.62, 2.07], "Si109": [7.59, 0.58, 8.16], "C112": [8.87, 0.22, 9.37]}}, {"charge": "−2", "unpaired_electrons": 0, "lowest_of_the_charges_tried_at_fermi_levels": "above 4.22 eV", "formation_energy_in_r2scan_ev": 13.46, "correction_included_in_hse06_ev": 0.99, "bonds_of_the_added_C": "Si at 1.73, Al at 1.84, Al at 1.87 Å", "unpaired_electrons_tried_in_either_method": [0], "starts": {"HSE06": 1, "r²SCAN": 6}, "largest_force_ev_per_angstrom": 0.033, "relaxed_positions_of_atoms_that_moved_over_0.15_angstrom": {"Al8": [6.38, 7.87, 1.46], "Al14": [3.62, 1.39, 2.69], "Al19": [8.87, 0.49, -0.07], "Al20": [6.54, 11.11, 1.98], "Al22": [10.41, 3.33, 0.25], "Al24": [10.54, 11.23, 8.26], "O32": [7.77, 4.89, 10.35], "O37": [7.29, 5.73, 1.6], "O40": [10.21, 0.49, 2.87], "O41": [5.73, 9.52, 1.6], "O43": [4.42, 2.08, 7.38], "O49": [7.76, 0.07, 1.15], "O53": [5.08, 8.93, 9.96], "O56": [8.87, 5.47, 3.87], "O57": [4.91, 0.21, 2.2], "O73": [5.06, 6.38, 9.72], "O78": [8.85, 3.5, 1.1], "O82": [6.67, 7.83, 8.12], "O88": [6.2, 0.77, 8.87], "O95": [6.28, 3.52, 0.62], "O96": [0.86, 10.75, 9.82], "C112": [8.85, -0.17, 9.22]}}], "notes_on_the_results": {"warnings": ["HSE06 often shares a hole between two O in silica, as at five of our six sites of Al there, where spin resonance finds it on one."]}}